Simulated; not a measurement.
{"formula": "LaNi2RuGa4", "space_group": "R-3m", "property": "relaxed structure and formation energy", "method": {"name": "r²SCAN", "program": "dft", "known_error": "On alloys and other crystals with few anions or none in our tests, it missed measured formation enthalpies by 0.05 eV per atom and volumes by 1.5% on average. Its competing phases and elements may have used any of our builds. Put on one zero, their energies agreed within 0.13 meV per atom in nine of ten, but about one magnetic run in fifty ended in another state."}, "notes": ["A learned potential took the relaxation's first steps, and DFT finished it. No distortion of lower symmetry was looked for, except any that an order of spins or orbitals brings, so the crystal may be unstable against one.", "The hull is built from a list of measured and predicted phases of these elements, in the same method. Most of those were relaxed by a learned potential and then loosely by DFT, which in a few left the potential's cell as it was.", "In our tests the cohesive energies of 22 transition metals missed by 0.4 eV per atom on average, and a compound carries its elements' errors in proportion.", "The states at the Fermi level are averaged over about 0.1 eV.", "A label such as Ga1 counts that element's sites, in the structure's order.", "Our list of phases has no other structure of this formula, so none was compared."], "values": {"formation_energy_eV_per_atom": -0.487, "energy_above_hull_meV_per_atom": 67, "cohesive_energy_eV_per_atom": 4.35, "band_gap_eV": 0.0, "states_at_fermi_level_per_eV_per_atom": 0.48, "unenhanced_sommerfeld_coefficient_mJ_per_K2_per_mol_of_atoms": 1.14, "density_g_per_cm3": 7.97, "volume_Å3_per_atom": 16.56, "magnetic_order": "none", "dimensions_of_bonding": 3, "is_polar": false, "nearest_neighbours_Å": {"Ni–Ga": 2.47, "Ru–Ga": 2.54, "La–Ga": 3.11}, "neighbours": {"La": "6 Ga at 3.11 Å [octahedron, angles 82 to 98°]", "Ni": "7 Ga (3 at 2.47, 3 at 2.51 and 1 at 2.64 Å) and 3 Ru at 2.90 Å", "Ru": "8 Ga (2 at 2.54 and 6 at 2.55 Å) and 6 Ni at 2.90 Å", "Ga1": "4 Ni (3 at 2.47 and 1 at 2.64 Å), 3 Ru at 2.55 Å and 3 Ga at 2.84 Å", "Ga2": "3 Ni at 2.51 Å, 1 Ru at 2.54 Å, 3 Ga at 2.84 Å and 3 La at 3.11 Å"}, "shortest_distances_of_other_pairs_Å": {"La–Ni": 3.73}, "lowest_mixture_of_other_formulas": [{"formula": "LaNi2Ga3", "space_group": "Cmcm", "share_of_atoms": 0.6, "formation_energy_eV_per_atom": -0.612, "structure_is_by_analogy": true}, {"formula": "NiRu2Ga3", "space_group": "Cmmm", "share_of_atoms": 0.3, "formation_energy_eV_per_atom": -0.408, "structure_is_by_analogy": true}, {"formula": "LaRuGa2", "space_group": "Pnma", "share_of_atoms": 0.1, "formation_energy_eV_per_atom": -0.643, "structure_is_from": "OQMD"}], "energy_above_that_mixture_meV_per_atom": 67}, "structure": {"cell": {"a": 4.093, "c": 27.396}, "sites": [["La", "3a", 0, 0, 0], ["Ni", "6c", 0, 0, 0.228], ["Ru", "3b", 0, 0, 0.5], ["Ga", "6c", 0, 0, 0.1318], ["Ga", "6c", 0, 0, 0.4074]], "relaxed_in": "r²SCAN", "before_relaxation": {"source": "a calculated one from the Alexandria database", "space_group": "R-3m", "cell": {"a": 4.14, "c": 27.483}, "sites": [["La", "3a", 0, 0, 0], ["Ni", "6c", 0, 0, 0.2288], ["Ru", "3b", 0, 0, 0.5], ["Ga", "6c", 0, 0, 0.1316], ["Ga", "6c", 0, 0, 0.4062]]}}, "notes_on_the_results": {"notes": ["The formation energy is relative to double hcp La, ferromagnetic fcc Ni, hcp Ru and α-Ga.", "No lower state came from starting with parallel or opposed spins."]}, "run_times": {"relaxation_and_ground_state": ["The learned potential PET-OMat, first guess at the structure, which DFT may not use (8 atoms): 8 s on 4 vCPUs (AMD EPYC).", "r²SCAN single point, 7 runs (8 atoms): from 7 s (338 k-points, light settings) to 18 s (338 k-points, spin-polarised, light settings) on 4 vCPUs (AMD EPYC), summing to 87 s.", "r²SCAN single point, 3 runs (16 atoms, spin-polarised, light settings): from 14 s (169 k-points) to 23 s (196 k-points) on 16 vCPUs (AMD EPYC), summing to 57 s.", "r²SCAN relaxation (8 atoms, 392 k-points, 5 steps): 7 s on 16 vCPUs (AMD EPYC).", "r²SCAN single point with band energies (8 atoms, 432 k-points, bands at 208 k-points): 10 s on 16 vCPUs (AMD EPYC).", "Together these used 26 vCPU-minutes."]}}